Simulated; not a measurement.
{"material": "Ta(110) on BeAl₂O₄(101) (olivine structure)", "family": "metal films on oxides and halides", "design": {"metal": "Ta(110)", "substrate": "BeAl2O4(101)"}, "interface": "Ta(110) on BeAl₂O₄(101) (olivine structure)", "metal_structure": "bcc", "model": "A clean film on a clean face, at 0 K. It is strained to a common cell with at least six of its atoms to a layer, and never to a smaller one or a multiple of that, even where the two lattices match, so it usually meets the face at many different sites. The work of adhesion is the work to part them, or twice the metal's surface energy if that is less. The contact angle follows from it by the Young–Dupré equation.", "method": "r²SCAN+rVV10 with PAW at 450 eV, in the DFT code. The learned potential PET-MAD searched for the face's reconstruction and the film's placing, and DFT relaxed the lowest that it found, with the ceramic's lower half held and the film's outer layers rigid. There is no dipole correction. Each material's crystal and surface energy, and an insulator's band edges, were calculated once beforehand, and aren't among this design's timed runs.", "check_against_measurements": {"summary": "The work of adhesion was compared with published wetting, mostly read at second hand (Harding 1970, Ogino 1973, Li 1992, Gladkikh 2015, and others). Nearly all is of liquid drops, whose works were divided by 0.78, the median ratio of the liquids' measured tensions to the calculated surface energies. On 46 pairs, changes were 0.73 J/m² off, against 0.84 for predicting none, but changes of substrate alone were no better than predicting none, and Fe, Co and Ni on silica came out about 1 J/m² too low. So the least change is supported only for a change of metal. A single contact angle, fitted to all pairs, does better, at 0.60. Pairs that reacted in the laboratory were left out, though some are allowed here, such as Ti on MgO. The angle was not scored, and the height and the barrier are unchecked. Three pairs that were found later, on Y₂O₃ and BaTiO₃, were missed by 0.4 to 0.6 J/m², and leave those figures nearly as they are. Only 16 of the listed crystals were compared, so the rest are unchecked, as are films of Sb, Bi and compounds.", "properties": {"work of adhesion": {"bar": "missed, with an error in a change of 0.73 J/m² where at most 0.45 was allowed, and 73% of signs right where 80% were needed", "least_change_taken_as_resolved": "0.8 J/m²"}}, "failed": {"a work of adhesion's change between two substrates": "an error in a change of 0.68 J/m², against a bar of 0.45 and 0.60 for predicting no change"}}, "work_of_adhesion_J_per_m2": 2.06, "work_to_part_J_per_m2": 2.06, "work_to_part_before_sides_relax_J_per_m2": 3.52, "work_to_part_by_PET_MAD_J_per_m2": 1.54, "given_back_as_sides_relax_J_per_m2": {"film": 0.13, "ceramic": 1.33}, "contact_angle_degrees": 106, "metal_surface_energy_J_per_m2": 2.86, "ceramic_surface_energy_mean_of_both_faces_J_per_m2": 2.5, "first_layer_above_highest_ceramic_atom_angstrom": 1.64, "first_layer_to_nearest_ceramic_atom": {"Ta–Be": {"least_angstrom": 2.39, "mean_angstrom": 3.09, "film_atoms": 15, "film_atoms_near_the_least": 8, "near_means_within_angstrom": 0.35}, "Ta–O": {"least_angstrom": 2.02, "mean_angstrom": 2.55, "film_atoms": 15, "film_atoms_near_the_least": 8, "near_means_within_angstrom": 0.35}, "Ta–Al": {"least_angstrom": 2.81, "mean_angstrom": 3.18, "film_atoms": 15, "film_atoms_near_the_least": 8, "near_means_within_angstrom": 0.35}}, "in_the_top_angstrom_of_a_cell_of_the_bare_face": "2 Be and 4 O", "area_angstrom2": 113.3, "film_principal_strains": [0.0172, -0.0325], "angle_as_laid_between_film_shortest_in_plane_bond_and_face_shortest_repeat_degrees": 28.5, "k_mesh": [5, 2, 1], "electron_barrier_with_HSE06_edges_eV": 3.98, "ceramic_HSE06_gap_on_its_mesh_eV": 8.39, "barrier_range_over_the_middle_atoms_eV": 0.47, "barrier_definition": "The bulk's HSE06 conduction edge, lined up on the electrostatic potential at the slab's middle atoms, less the slab's r²SCAN+rVV10 Fermi level. The range is the span of those atoms' line-ups. That span is between single sites of a thin, relaxed slab, and isn't the mean's error. In 173 test designs the innermost atoms alone moved the mean by at most about 0.25 eV.", "bulk_HSE06_and_r2SCAN_edges_seconds_on_16_CPUs": 66, "crystals": ["BeAl₂O₄ is indexed in Pnma, with a = 9.386 Å, b = 5.464 Å, c = 4.415 Å, as DFT relaxed it. It started from the Crystallography Open Database's entry 9005861, which PET-MAD relaxed first."], "structure_relaxed_by_PET_MAD": {"cell_angstrom": [[0.0, 5.464, 0.0], [-20.745, 0.0, 0.0], [0.0, 0.0, 31.625]], "elements": ["Be", "Be", "O", "O", "O", "O", "Be", "Be", "O", "O", "O", "O", "Al", "Al", "Al", "Al", "O", "O", "O", "O", "O", "O", "O", "O", "Al", "Al", "Al", "Al", "Al", "Al", "Al", "Al", "O", "O", "O", "O", "O", "O", "O", "O", "Al", "Al", "Al", "Al", "O", "O", "O", "O", "Be", "Be", "O", "O", "O", "O", "Be", "Be", "Be", "Be", "O", "O", "O", "O", "Be", "Be", "O", "O", "O", "O", "Al", "Al", "Al", "Al", "O", "O", "O", "O", "O", "O", "O", "O", "Al", "Al", "Al", "Al", "Al", "Al", "Al", "Al", "O", "O", "O", "O", "O", "O", "O", "O", "Al", "Al", "Al", "Al", "O", "O", "O", "O", "Be", "Be", "O", "O", "O", "O", "Be", "Be", "Be", "Be", "O", "O", "O", "O", "Be", "Be", "O", "O", "O", "O", "Al", "Al", "Al", "Al", "O", "O", "O", "O", "O", "O", "O", "O", "Al", "Al", "Al", "Al", "Al", "Al", "Al", "Al", "O", "O", "O", "O", "O", "O", "O", "O", "Al", "Al", "Al", "Al", "O", "O", "O", "O", "Be", "Be", "O", "O", "O", "O", "Be", "Be", "Ta", "Ta", "Ta", "Ta", "Ta", "Ta", "Ta", "Ta", "Ta", "Ta", "Ta", "Ta", "Ta", "Ta", "Ta", "Ta", "Ta", "Ta", "Ta", "Ta", "Ta", "Ta", "Ta", "Ta", "Ta", "Ta", "Ta", "Ta", "Ta", "Ta", "Ta", "Ta", "Ta", "Ta", "Ta", "Ta", "Ta", "Ta", "Ta", "Ta", "Ta", "Ta", "Ta", "Ta", "Ta", "Ta", "Ta", "Ta", "Ta", "Ta", "Ta", "Ta", "Ta", "Ta", "Ta", "Ta", "Ta", "Ta", "Ta", "Ta"], "positions_angstrom": [[-4.685, 1.367, 5.5], [-15.057, 1.367, 5.5], [-4.823, 5.427, 5.797], [-15.195, 5.427, 5.797], [-4.823, 2.772, 5.797], [-15.195, 2.772, 5.797], [-7.535, 1.367, 6.229], [-17.907, 1.367, 6.229], [-9.052, 1.366, 6.188], [-19.424, 1.366, 6.188], [-9.594, 4.098, 6.244], [-19.966, 4.098, 6.244], [-0.918, 4.098, 6.787], [-11.29, 4.098, 6.787], [-5.936, 4.099, 6.508], [-16.309, 4.099, 6.508], [-2.63, 4.099, 6.742], [-13.003, 4.099, 6.742], [-2.621, 1.367, 6.972], [-12.994, 1.367, 6.972], [-7.116, 0.022, 6.949], [-17.489, 0.022, 6.949], [-7.116, 2.711, 6.95], [-17.488, 2.711, 6.95], [-9.011, 5.452, 7.374], [-19.384, 5.452, 7.374], [-9.011, 2.744, 7.374], [-19.384, 2.744, 7.374], [-3.685, 5.45, 7.411], [-14.057, 5.45, 7.411], [-3.685, 2.748, 7.412], [-14.057, 2.748, 7.412], [-0.466, 5.404, 7.964], [-10.838, 5.404, 7.964], [-0.466, 2.792, 7.964], [-10.838, 2.792, 7.964], [-4.872, 4.099, 7.986], [-15.244, 4.099, 7.986], [-4.85, 1.367, 8.235], [-15.222, 1.367, 8.235], [-1.513, 1.366, 8.574], [-11.885, 1.366, 8.574], [-6.643, 1.367, 8.639], [-17.016, 1.367, 8.639], [-8.539, 1.366, 8.664], [-18.912, 1.366, 8.664], [-8.842, 4.098, 8.751], [-19.215, 4.098, 8.751], [-0.083, 4.098, 8.95], [-10.455, 4.098, 8.95], [-2.877, 0.082, 9.176], [-13.25, 0.082, 9.176], [-2.877, 2.651, 9.176], [-13.249, 2.651, 9.176], [-5.576, 4.098, 9.389], [-15.948, 4.098, 9.389], [-3.826, 1.367, 9.554], [-14.198, 1.367, 9.554], [-6.537, 5.368, 9.787], [-16.91, 5.368, 9.787], [-6.537, 2.829, 9.787], [-16.91, 2.829, 9.787], [-9.226, 1.366, 10.092], [-19.598, 1.366, 10.092], [-0.539, 1.366, 10.186], [-10.911, 1.366, 10.186], [-0.815, 4.098, 10.292], [-11.187, 4.098, 10.292], [-2.761, 4.098, 10.375], [-13.133, 4.098, 10.375], [-7.964, 4.098, 10.407], [-18.336, 4.098, 10.407], [-4.586, 4.098, 10.731], [-14.959, 4.098, 10.731], [-4.471, 1.366, 10.99], [-14.843, 1.366, 10.99], [-8.955, 0.085, 11.11], [-19.328, 0.085, 11.11], [-8.955, 2.647, 11.11], [-19.328, 2.647, 11.11], [-0.453, 0.0, 11.482], [-10.825, 0.0, 11.482], [-0.453, 2.732, 11.482], [-10.825, 2.732, 11.482], [-5.639, 0.0, 11.482], [-16.011, 0.0, 11.482], [-5.639, 2.732, 11.482], [-16.011, 2.732, 11.482], [-2.321, 5.366, 11.898], [-12.691, 5.384, 11.887], [-2.317, 2.812, 11.897], [-12.695, 2.826, 11.882], [-6.799, 4.102, 11.953], [-17.173, 4.091, 11.989], [-6.688, 1.376, 12.255], [-17.063, 1.356, 12.261], [-3.308, 1.36, 12.549], [-13.685, 1.373, 12.547], [-8.528, 1.395, 12.548], [-18.898, 1.334, 12.597], [-0.099, 1.354, 12.719], [-10.46, 1.379, 12.705], [-0.366, 4.087, 12.828], [-10.743, 4.106, 12.809], [-2.034, 4.086, 12.891], [-12.414, 4.102, 12.862], [-4.733, 0.102, 13.175], [-15.099, 0.074, 13.17], [-4.723, 2.656, 13.159], [-15.101, 2.619, 13.196], [-7.493, 4.117, 13.336], [-17.851, 4.059, 13.41], [-5.649, 1.395, 13.573], [-16.06, 1.332, 13.593], [-8.426, 5.397, 13.715], [-18.788, 5.341, 13.819], [-8.428, 2.867, 13.747], [-18.789, 2.766, 13.813], [-0.791, 1.342, 14.114], [-11.098, 1.406, 14.114], [-2.444, 1.342, 14.247], [-12.767, 1.402, 14.22], [-2.71, 4.075, 14.337], [-13.053, 4.102, 14.3], [-4.652, 4.099, 14.339], [-14.996, 4.091, 14.342], [-9.815, 4.125, 14.415], [-20.18, 4.064, 14.465], [-6.464, 4.14, 14.664], [-16.81, 4.034, 14.752], [-6.326, 1.448, 14.988], [-16.724, 1.265, 15.021], [-0.485, 0.043, 15.156], [-10.819, 0.116, 15.132], [-0.486, 2.618, 15.159], [-10.822, 2.687, 15.149], [-2.357, -0.035, 15.57], [-12.663, 0.05, 15.473], [-2.384, 2.694, 15.568], [-12.65, 2.76, 15.546], [-7.563, 0.121, 15.329], [-17.944, -0.074, 15.554], [-7.559, 2.761, 15.426], [-17.968, 2.644, 15.524], [-4.24, 5.388, 15.89], [-14.519, 5.388, 15.837], [-4.29, 2.812, 15.886], [-14.508, 2.824, 15.949], [-8.627, 4.186, 15.933], [-19.053, 4.033, 15.999], [-8.63, 1.429, 15.938], [-18.966, 1.29, 16.25], [-5.256, 1.325, 16.544], [-15.534, 1.302, 16.492], [-20.725, 1.328, 16.434], [-10.281, 1.374, 16.48], [-1.936, 1.318, 16.782], [-12.297, 1.414, 16.829], [-2.363, 4.042, 16.875], [-12.52, 4.199, 16.78], [-4.072, 4.108, 16.864], [-14.118, 4.169, 16.901], [-6.723, 0.066, 17.011], [-16.839, -0.237, 17.233], [-6.896, 2.916, 17.301], [-16.87, 2.527, 17.061], [-7.753, 4.303, 17.267], [-16.183, 3.828, 17.369], [-12.409, 5.181, 18.73], [-11.076, 2.502, 19.066], [-9.637, 5.395, 19.182], [-15.166, 5.032, 19.189], [-13.936, 2.354, 19.081], [-18.007, 4.657, 19.076], [-16.67, 2.135, 19.157], [-20.718, 4.15, 19.011], [-19.48, 1.608, 19.044], [-23.461, 3.765, 18.976], [-22.171, 6.715, 18.882], [-26.252, 3.245, 19.026], [-24.894, 6.214, 19.266], [-29.084, 2.798, 19.105], [-27.599, 5.811, 19.022], [-11.753, 6.618, 21.35], [-10.383, 4.026, 21.389], [-8.998, 1.477, 21.42], [-14.523, 6.386, 21.432], [-13.144, 3.768, 21.34], [-17.324, 5.981, 21.411], [-15.919, 3.463, 21.451], [-20.081, 5.586, 21.344], [-18.699, 3.057, 21.376], [-22.815, 5.211, 21.375], [-21.437, 2.671, 21.35], [-25.587, 4.78, 21.427], [-24.172, 2.276, 21.41], [-28.364, 4.394, 21.405], [-26.941, 1.881, 21.409], [-12.454, 5.196, 23.795], [-11.071, 2.646, 23.795], [-9.688, 5.56, 23.795], [-15.22, 4.831, 23.795], [-13.837, 2.282, 23.795], [-17.986, 4.467, 23.795], [-16.603, 1.917, 23.795], [-20.752, 4.103, 23.795], [-19.369, 1.553, 23.795], [-23.518, 3.739, 23.795], [-22.135, 6.653, 23.795], [-26.284, 3.374, 23.795], [-24.901, 6.288, 23.795], [-29.05, 3.01, 23.795], [-27.667, 5.924, 23.795], [-11.763, 6.653, 26.125], [-10.38, 4.103, 26.125], [-8.997, 1.553, 26.125], [-14.529, 6.288, 26.125], [-13.146, 3.739, 26.125], [-17.295, 5.924, 26.125], [-15.912, 3.374, 26.125], [-20.061, 5.56, 26.125], [-18.678, 3.01, 26.125], [-22.827, 5.196, 26.125], [-21.444, 2.646, 26.125], [-25.593, 4.831, 26.125], [-24.21, 2.282, 26.125], [-28.359, 4.467, 26.125], [-26.976, 1.917, 26.125]]}, "structure_relaxed_by_DFT": {"cell_angstrom": [[0.0, 5.464, 0.0], [-20.745, 0.0, 0.0], [0.0, 0.0, 31.625]], "elements": ["Be", "Be", "O", "O", "O", "O", "Be", "Be", "O", "O", "O", "O", "Al", "Al", "Al", "Al", "O", "O", "O", "O", "O", "O", "O", "O", "Al", "Al", "Al", "Al", "Al", "Al", "Al", "Al", "O", "O", "O", "O", "O", "O", "O", "O", "Al", "Al", "Al", "Al", "O", "O", "O", "O", "Be", "Be", "O", "O", "O", "O", "Be", "Be", "Be", "Be", "O", "O", "O", "O", "Be", "Be", "O", "O", "O", "O", "Al", "Al", "Al", "Al", "O", "O", "O", "O", "O", "O", "O", "O", "Al", "Al", "Al", "Al", "Al", "Al", "Al", "Al", "O", "O", "O", "O", "O", "O", "O", "O", "Al", "Al", "Al", "Al", "O", "O", "O", "O", "Be", "Be", "O", "O", "O", "O", "Be", "Be", "Be", "Be", "O", "O", "O", "O", "Be", "Be", "O", "O", "O", "O", "Al", "Al", "Al", "Al", "O", "O", "O", "O", "O", "O", "O", "O", "Al", "Al", "Al", "Al", "Al", "Al", "Al", "Al", "O", "O", "O", "O", "O", "O", "O", "O", "Al", "Al", "Al", "Al", "O", "O", "O", "O", "Be", "Be", "O", "O", "O", "O", "Be", "Be", "Ta", "Ta", "Ta", "Ta", "Ta", "Ta", "Ta", "Ta", "Ta", "Ta", "Ta", "Ta", "Ta", "Ta", "Ta", "Ta", "Ta", "Ta", "Ta", "Ta", "Ta", "Ta", "Ta", "Ta", "Ta", "Ta", "Ta", "Ta", "Ta", "Ta", "Ta", "Ta", "Ta", "Ta", "Ta", "Ta", "Ta", "Ta", "Ta", "Ta", "Ta", "Ta", "Ta", "Ta", "Ta", "Ta", "Ta", "Ta", "Ta", "Ta", "Ta", "Ta", "Ta", "Ta", "Ta", "Ta", "Ta", "Ta", "Ta", "Ta"], "positions_angstrom": [[-4.685, 1.367, 5.5], [-15.057, 1.367, 5.5], [-4.823, 5.427, 5.797], [-15.195, 5.427, 5.797], [-4.823, 2.772, 5.797], [-15.195, 2.772, 5.797], [-7.535, 1.367, 6.229], [-17.907, 1.367, 6.229], [-9.052, 1.366, 6.188], [-19.424, 1.366, 6.188], [-9.594, 4.098, 6.244], [-19.966, 4.098, 6.244], [-0.918, 4.098, 6.787], [-11.29, 4.098, 6.787], [-5.936, 4.099, 6.508], [-16.309, 4.099, 6.508], [-2.63, 4.099, 6.742], [-13.003, 4.099, 6.742], [-2.621, 1.367, 6.972], [-12.994, 1.367, 6.972], [-7.116, 0.022, 6.949], [-17.489, 0.022, 6.949], [-7.116, 2.711, 6.95], [-17.488, 2.711, 6.95], [-9.011, 5.452, 7.374], [-19.384, 5.452, 7.374], [-9.011, 2.744, 7.374], [-19.384, 2.744, 7.374], [-3.685, 5.45, 7.411], [-14.057, 5.45, 7.411], [-3.685, 2.748, 7.412], [-14.057, 2.748, 7.412], [-0.466, 5.404, 7.964], [-10.838, 5.404, 7.964], [-0.466, 2.792, 7.964], [-10.838, 2.792, 7.964], [-4.872, 4.099, 7.986], [-15.244, 4.099, 7.986], [-4.85, 1.367, 8.235], [-15.222, 1.367, 8.235], [-1.513, 1.366, 8.574], [-11.885, 1.366, 8.574], [-6.643, 1.367, 8.639], [-17.016, 1.367, 8.639], [-8.539, 1.366, 8.664], [-18.912, 1.366, 8.664], [-8.842, 4.098, 8.751], [-19.215, 4.098, 8.751], [-0.083, 4.098, 8.95], [-10.455, 4.098, 8.95], [-2.877, 0.082, 9.176], [-13.25, 0.082, 9.176], [-2.877, 2.651, 9.176], [-13.249, 2.651, 9.176], [-5.576, 4.098, 9.389], [-15.948, 4.098, 9.389], [-3.826, 1.367, 9.554], [-14.198, 1.367, 9.554], [-6.537, 5.368, 9.787], [-16.91, 5.368, 9.787], [-6.537, 2.829, 9.787], [-16.91, 2.829, 9.787], [-9.226, 1.366, 10.092], [-19.598, 1.366, 10.092], [-0.539, 1.366, 10.186], [-10.911, 1.366, 10.186], [-0.815, 4.098, 10.292], [-11.187, 4.098, 10.292], [-2.761, 4.098, 10.375], [-13.133, 4.098, 10.375], [-7.964, 4.098, 10.407], [-18.336, 4.098, 10.407], [-4.586, 4.098, 10.731], [-14.959, 4.098, 10.731], [-4.471, 1.366, 10.99], [-14.843, 1.366, 10.99], [-8.955, 0.085, 11.11], [-19.328, 0.085, 11.11], [-8.955, 2.647, 11.11], [-19.328, 2.647, 11.11], [-0.453, 0.0, 11.482], [-10.825, 0.0, 11.482], [-0.453, 2.732, 11.482], [-10.825, 2.732, 11.482], [-5.639, 0.0, 11.482], [-16.011, 0.0, 11.482], [-5.639, 2.732, 11.482], [-16.011, 2.732, 11.482], [-2.321, 5.368, 11.88], [-12.694, 5.389, 11.871], [-2.317, 2.81, 11.879], [-12.698, 2.827, 11.868], [-6.801, 4.101, 11.944], [-17.175, 4.092, 11.98], [-6.688, 1.378, 12.245], [-17.064, 1.357, 12.248], [-3.307, 1.359, 12.551], [-13.687, 1.376, 12.549], [-8.524, 1.4, 12.553], [-18.9, 1.336, 12.603], [-0.1, 1.355, 12.714], [-10.465, 1.38, 12.697], [-0.368, 4.088, 12.816], [-10.749, 4.11, 12.794], [-2.038, 4.085, 12.881], [-12.42, 4.108, 12.854], [-4.734, 0.1, 13.165], [-15.1, 0.078, 13.159], [-4.723, 2.658, 13.145], [-15.104, 2.627, 13.18], [-7.496, 4.116, 13.328], [-17.858, 4.068, 13.404], [-5.646, 1.399, 13.574], [-16.061, 1.336, 13.588], [-8.424, 5.402, 13.692], [-18.792, 5.346, 13.803], [-8.43, 2.87, 13.726], [-18.791, 2.773, 13.794], [-0.787, 1.342, 14.118], [-11.103, 1.415, 14.108], [-2.444, 1.339, 14.228], [-12.776, 1.412, 14.204], [-2.705, 4.073, 14.317], [-13.055, 4.12, 14.286], [-4.649, 4.096, 14.342], [-15.001, 4.096, 14.342], [-9.827, 4.138, 14.402], [-20.195, 4.07, 14.47], [-6.469, 4.141, 14.655], [-16.815, 4.044, 14.744], [-6.324, 1.457, 14.993], [-16.723, 1.273, 15.011], [-0.49, 0.048, 15.145], [-10.833, 0.128, 15.114], [-0.498, 2.621, 15.147], [-10.832, 2.704, 15.119], [-2.351, -0.041, 15.557], [-12.671, 0.068, 15.474], [-2.386, 2.686, 15.555], [-12.651, 2.778, 15.528], [-7.564, 0.125, 15.314], [-17.958, -0.066, 15.55], [-7.57, 2.773, 15.427], [-17.982, 2.649, 15.507], [-4.238, 5.372, 15.856], [-14.536, 5.389, 15.822], [-4.289, 2.815, 15.839], [-14.518, 2.838, 15.903], [-8.657, 4.197, 15.884], [-19.062, 4.034, 15.982], [-8.634, 1.434, 15.898], [-18.974, 1.297, 16.207], [-5.226, 1.312, 16.519], [-15.528, 1.326, 16.46], [-20.729, 1.343, 16.449], [-10.277, 1.4, 16.461], [-1.976, 1.305, 16.777], [-12.3, 1.446, 16.814], [-2.354, 4.034, 16.863], [-12.536, 4.213, 16.78], [-4.068, 4.093, 16.845], [-14.143, 4.166, 16.875], [-6.761, 0.042, 16.997], [-16.894, -0.218, 17.253], [-6.997, 2.96, 17.357], [-16.896, 2.553, 17.043], [-7.892, 4.336, 17.26], [-16.186, 3.855, 17.339], [-12.422, 5.119, 18.732], [-11.108, 2.466, 18.976], [-9.653, 5.359, 19.127], [-15.156, 5.027, 19.144], [-13.94, 2.334, 19.012], [-18.066, 4.571, 19.001], [-16.657, 2.071, 19.082], [-20.74, 4.104, 18.903], [-19.486, 1.564, 19.0], [-23.468, 3.693, 18.948], [-22.119, 6.681, 18.89], [-26.234, 3.211, 18.986], [-24.88, 6.188, 19.158], [-29.117, 2.757, 19.064], [-27.582, 5.801, 18.989], [-11.765, 6.584, 21.305], [-10.4, 3.995, 21.352], [-9.018, 1.422, 21.384], [-14.524, 6.346, 21.394], [-13.158, 3.731, 21.291], [-17.334, 5.913, 21.354], [-15.92, 3.425, 21.388], [-20.086, 5.537, 21.308], [-18.697, 2.994, 21.338], [-22.807, 5.174, 21.34], [-21.438, 2.644, 21.325], [-25.578, 4.749, 21.367], [-24.173, 2.229, 21.377], [-28.362, 4.359, 21.359], [-26.949, 1.859, 21.355], [-12.459, 5.159, 23.683], [-11.076, 2.609, 23.683], [-9.693, 5.523, 23.683], [-15.225, 4.794, 23.683], [-13.842, 2.244, 23.683], [-17.991, 4.43, 23.683], [-16.608, 1.88, 23.683], [-20.757, 4.066, 23.683], [-19.374, 1.516, 23.683], [-23.523, 3.702, 23.683], [-22.14, 6.616, 23.683], [-26.289, 3.337, 23.683], [-24.906, 6.252, 23.683], [-29.055, 2.973, 23.683], [-27.672, 5.887, 23.683], [-11.768, 6.616, 26.013], [-10.384, 4.066, 26.013], [-9.002, 1.516, 26.013], [-14.534, 6.251, 26.013], [-13.15, 3.702, 26.013], [-17.3, 5.887, 26.013], [-15.916, 3.337, 26.013], [-20.066, 5.523, 26.013], [-18.682, 2.973, 26.013], [-22.832, 5.159, 26.013], [-21.448, 2.609, 26.013], [-25.598, 4.794, 26.013], [-24.214, 2.244, 26.013], [-28.364, 4.43, 26.013], [-26.98, 1.88, 26.013]]}, "run_times": ["search of a film's placings with PET-MAD (228 atoms): 251 s on 16 vCPUs (AMD EPYC).", "r²SCAN+rVV10 relaxation of a slab, 6 runs (60 to 228 atoms): 169 to 2,797 s each on 16 vCPUs (AMD EPYC, Intel Xeon).", "r²SCAN+rVV10 levels of a slab (228 atoms): 223 s on 16 vCPUs (AMD EPYC)."]}